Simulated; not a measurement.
{"formula": "Hg7InS6Cl5", "space_group": "P-1", "property": "an insulator's quasiparticle gap, with spin–orbit coupling", "method": {"name": "G₀W₀ with spin–orbit coupling, starting from the crystal as relaxed in r²SCAN+rVV10", "program": "dft", "run_in": "G₀W₀ with spin–orbit coupling", "as_run": ["G₀W₀ from r²SCAN, by the DFT code, on the structure that r²SCAN+rVV10 relaxed in the DFT code, with the screening's full dependence on frequency and without phonons. Each band edge is then moved as spin–orbit coupling moves it in r²SCAN."], "by_quantity": ["band gap, least direct gap: G₀W₀ from r²SCAN, plus r²SCAN's shift by spin–orbit coupling"], "in_general": "One step of many-body perturbation theory corrects the band edges, usually r²SCAN's. With elements beyond Ni, each then moves as spin–orbit coupling moves it in r²SCAN. Excitons and phonons are left out. On 23 heavy-atom crystals it missed measured gaps by 0.2 eV on average and 0.9 at worst, mostly too wide. Beyond those, CsF's was 0.8 too narrow. Copper's filled d levels make gaps about 1 eV too narrow, probably partly because our basis is incomplete. The DFT code calculates the quasiparticle levels, and r²SCAN's with and without the coupling. Our own scripts extrapolate the first in plane waves and k-points, interpolate them onto the crystal's denser bands, and add the coupling's effect.", "caveats": ["No parameter was fitted to measurement, but r²SCAN is G₀W₀'s usual start here because it came nearest to measured gaps in tests, which may have included this crystal."]}, "notes": ["G₀W₀ from r²SCAN, by the DFT code, on the structure that r²SCAN+rVV10 relaxed in the DFT code, with the screening's full dependence on frequency and without phonons. Each band edge is then moved as spin–orbit coupling moves it in r²SCAN."], "structure": {"cell": {"a": 7.41, "b": 10.382, "c": 13.747, "alpha": 108.74, "beta": 104.99, "gamma": 93.9}, "sites": [["Hg", "1a", 0, 0, 0], ["Hg", "1h", 0.5, 0.5, 0.5], ["Hg", "2i", 0.0277, 0.3893, 0.663], ["Hg", "2i", 0.2147, 0.368, 0.9444], ["Hg", "2i", 0.2887, 0.1239, 0.5617], ["Hg", "2i", 0.3125, 0.7139, 0.9404], ["Hg", "2i", 0.3703, 0.9571, 0.23], ["Hg", "2i", 0.3762, 0.4589, 0.2306], ["In", "2i", 0.1185, 0.8624, 0.6763], ["S", "2i", 0.0432, 0.4995, 0.8512], ["S", "2i", 0.1292, 0.2899, 0.5064], ["S", "2i", 0.1307, 0.8324, 0.0657], ["S", "2i", 0.3609, 0.6249, 0.3924], ["S", "2i", 0.3672, 0.2696, 0.0732], ["S", "2i", 0.396, 0.9311, 0.6015], ["Cl", "2i", 0.0261, 0.9215, 0.3282], ["Cl", "2i", 0.1372, 0.2059, 0.2489], ["Cl", "2i", 0.2611, 0.6454, 0.6687], ["Cl", "2i", 0.3226, 0.9748, 0.8674], ["Cl", "2i", 0.4829, 0.3191, 0.8301]], "relaxed_in": "r²SCAN+rVV10", "starting_structure": "a measured one from the Crystallography Open Database"}, "values": {"band_gap_by_G₀W₀_plus_r²SCAN's_shift_by_spin–orbit_coupling_in_eV": 2.81, "least_direct_gap_by_G₀W₀_plus_r²SCAN's_shift_by_spin–orbit_coupling_in_eV": 2.83, "excess_of_the_least_direct_gap_over_the_band_gap_by_G₀W₀_plus_r²SCAN's_shift_by_spin–orbit_coupling_in_eV": 0.02}, "notes_on_the_results": {"notes": ["Band gap in G₀W₀, with spin–orbit coupling: 2.81 eV, indirect, from the zone-boundary point k = (0, 0.5, −0.5) to Γ. The least direct gap is 2.83 eV, at Γ. Other k-points, in another valley or along a flat band, lie so near an edge in energy that whether the gap is direct is too close to tell. Taken at face value, the valence band is 0.02 eV lower at the zone-boundary point k = (0, 0.5, 0) than at the zone-boundary point k = (0, 0.5, −0.5). Here k is in the reciprocal axes of the conventional cell. Without the coupling the band gap is 2.80 eV. The steps and the error that follow are of that gap.", "In r²SCAN without rVV10, G₀W₀'s two edge states lie 1.89 eV apart. With bare exact exchange in place of r²SCAN's exchange and correlation they would lie 8.2 eV apart, so screening takes back 5.4 eV. The quasiparticles' weights Z are 0.76 at the top and 0.80 at the bottom.", "Convergence: 8 k-points, with the screening and the empty bands cut off at 100 eV, give an unconverged 2.77 eV. Extrapolating the mesh, from 2 and 8 points, changes that by −0.01 eV. Extrapolating the basis, by runs with harder PAW files and cutoffs of up to 260 eV on a coarser mesh, and by a remainder that is fitted to higher cutoffs in small cells, changes it by +0.03 eV. The numerical error is about ±0.05 eV, mostly from the basis."], "on_the_method": {"caveats": ["The numerical error is about ±0.05 eV, mostly from the basis."], "uncertainty_of_the_calculation": {"band gap": "0.05 eV"}}}, "run_times": {"this_calculation": ["G₀W₀@r²SCAN quasiparticle energies with their ground state, 3 runs (38 atoms, 2 k-points): from 74 s (2,390 bands, 100 eV screening cutoff) to 1.9 min (2,563 bands, 105 eV screening cutoff) on 16 vCPUs, summing to 4.5 min.", "G₀W₀@r²SCAN quasiparticle energies with their ground state, 3 runs (38 atoms): from 54 s (8 k-points, 2,390 bands, 100 eV screening cutoff) to 12 min (2 k-points, 9,315 bands, 260 eV screening cutoff) on 60 vCPUs (AMD EPYC), summing to 14 min.", "r²SCAN+rVV10 single point with band energies (38 atoms, 12 k-points, bands at 2 k-points): 24 s on 16 vCPUs (Intel Xeon).", "r²SCAN single point, 2 runs (38 atoms): 30 s (12 k-points) and 31 s (54 k-points) on 16 vCPUs.", "r²SCAN single point with band energies, 2 runs (38 atoms, 12 k-points): 30 s (bands at 29 k-points) and 68 s (bands at 74 k-points) on 16 vCPUs (AMD EPYC).", "r²SCAN+SOC single point with band energies (38 atoms, 12 k-points, with a search for the band edges over many further k-points): 3.4 min on 16 vCPUs (Intel Xeon).", "Together these used 17 vCPU-hours."]}}